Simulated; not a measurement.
{"formula": "Pt2S3", "space_group": "R-3m", "property": "surface energy and work function", "of": {"face": "(0 0 0 1)", "termination": "S, with Pt at 1.21 Å, S at 2.43 Å and S at 4.93 Å beneath it as cut"}, "method": {"name": "r²SCAN+rVV10 on a slab", "program": "dft", "known_error": "In our r²SCAN tests, work functions were 0.2 eV too low on average and up to 0.7 (37 faces of 16 crystals), and five elements' mean surface energies within 21% of measurement; compounds' are untested."}, "notes": ["The surface stress is rough: in our test on one face of a metal, it went from 0.8 to 1.9 N/m with the mesh and the thickness.", "Layers, chains or molecules can stay where the learned potential left them, with forces under the limit, so the outer atoms' moves are unsure.", "The cut breaks no bond between nearest neighbours.", "The slab is bare and stoichiometric. A learned potential (PET-OMat) chose its cut and starting positions, from which r²SCAN+rVV10 relaxed it. A reconstruction may have been missed, and no other thickness was tried.", "The values leave out spin–orbit coupling."], "structure": {"cell": {"a": 3.574, "c": 48.754}, "sites": [["Pt", "6c", 0, 0, 0.0514], ["Pt", "6c", 0, 0, 0.149], ["S", "6c", 0, 0, 0.2569], ["S", "6c", 0, 0, 0.3599], ["S", "6c", 0, 0, 0.4611]], "relaxed_in": "r²SCAN+rVV10", "starting_structure": "a guess, made by putting other elements into another crystal's structure, and relaxing or resizing it with learned potentials", "slab": {"atoms": 10, "thickness_A": 16.3, "surface_cell": {"a": 3.57, "b": 3.57, "gamma": 60.0}}}, "values": {"surface_energy_J_per_m2": 0.21, "cleavage_energy_meV_per_A2": 26.3, "work_function_eV": 5.58, "tensile_surface_stress_averaged_over_directions_N_per_m": 0.7, "outer_atoms_move_out_from_slab_middle_A": {"S": 0.04}}, "ground_state": {"method": "r²SCAN+rVV10", "program": "dft", "energy_above_hull_meV_per_atom": 77, "magnetic_order": "none"}, "notes_on_the_results": {"notes": ["The remaining notes are on the crystal's structure and ground state.", "The crystal's relaxation began in space group C2/m with 10 atoms in the primitive cell, and ended within 0.03 Å of the higher symmetry of space group R-3m."]}, "run_times": {"this_property": ["The learned potential PET-OMat, first guess at the structure, which DFT may not use (10 atoms): 8 s on 4 vCPUs (Intel Xeon).", "The learned potential PET-OMat, screening and relaxations of candidate slabs (at most 112 atoms, 14 faces): 5.7 min on 16 vCPUs (AMD EPYC).", "r²SCAN+rVV10 relaxation in a fixed cell (10 atoms, 121 k-points, cell with vacuum, 5 steps): 11 s on 16 vCPUs (AMD EPYC).", "r²SCAN+rVV10 single point, 2 runs (10 atoms): 12 s (256 k-points, cell with vacuum) and 16 s (1,024 k-points) on 16 vCPUs (AMD EPYC).", "Together these used 1.7 vCPU-hours."]}}